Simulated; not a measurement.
{"formula": "Zr4FeRu3", "space_group": "P4/mmm", "property": "electric field gradients and quadrupole couplings", "method": {"name": "r²SCAN", "program": "dft", "known_error": "In our tests on 74 crystals, none a known magnet or with a U, 83 quadrupole couplings lay typically 10% from the measured ones, but small ones can be far off, and in four salts with nearly degenerate d orbitals Fe's Mössbauer splittings were mostly 1.6 to 3 times too large."}, "notes": ["The gradients are for atoms at rest. Vzz is the tensor's principal value of largest size. A coupling is the size of eQVzz/h, for the isotope's tabulated quadrupole moment Q (Stone, IAEA, INDC(NDS)-0833, 2021). A site's number counts its element's sites in the structure's order.", "The gradients are those of the magnetic state, whose order, uneven filling of the orbitals or slight distortion can give a site a gradient or an asymmetry that the structure's symmetry forbids. Where it makes a site's atoms differ, the largest is given. An NQR line leaves out the hyperfine field of that order, which would split it.", "The remaining notes are on the crystal's structure and ground state.", "r²SCAN puts the magnetic metals Cr, Fe and Co too low in energy beside many of their compounds, so one that has been made can seem unstable, most of all where that element is among its competing phases.", "r²SCAN can give a metal moments that are too large, or that the real one lacks, and can choose the wrong order."], "caution": "Some of these results are doubtful; see the notes after them.", "values": {"sites": {"Zr1": {"Vzz_1e21_V_per_m2": null}, "Zr2": {"Vzz_1e21_V_per_m2": null}, "Fe": {"Vzz_1e21_V_per_m2": 0.35, "asymmetry": 0.0}, "Ru1": {"Vzz_1e21_V_per_m2": 0.53, "asymmetry": 0.0, "Vzz_axis": "along c", "isotope": "101Ru", "quadrupole_coupling_size_MHz": 5.86, "highest_NQR_line_MHz": 1.76}, "Ru2": {"Vzz_1e21_V_per_m2": 0.43, "asymmetry": 0.0, "Vzz_axis": "along c", "isotope": "101Ru", "quadrupole_coupling_size_MHz": 4.74, "highest_NQR_line_MHz": 1.42}}}, "structure": {"cell": {"a": 3.245, "c": 12.959}, "sites": [["Zr", "2g", 0, 0, 0.1205], ["Zr", "2g", 0, 0, 0.3733], ["Fe", "1c", 0.5, 0.5, 0], ["Ru", "1d", 0.5, 0.5, 0.5], ["Ru", "2h", 0.5, 0.5, 0.2488]], "relaxed_in": "r²SCAN", "starting_structure": "a calculated one from the Alexandria database"}, "ground_state": {"method": "r²SCAN", "program": "dft", "energy_above_hull_meV_per_atom": 28, "magnetic_order": "antiferromagnetic", "kind_of_order_is_decided_in_this_method": false}, "notes_on_the_results": {"notes": ["In 10²¹ V/m², Vzz comes out as +0.59 (asymmetry 0.00) at Zr1 and −0.19 (asymmetry 0.00) at Zr2. That isn't given as a value, since it changes much with the k-points.", "At Ru1, a coarser mesh of k-points changes the gradient by 8%.", "At Ru2, a coarser mesh of k-points changes the gradient by 17%.", "By Löwdin's projections, Ru1's d orbitals hold 7.43 electrons, and dxy + dx²−y² − (dxz + dyz)/2 − dz² is 0.00, with z along the axis of Vzz; Ru2's d orbitals hold 7.44 electrons, and dxy + dx²−y² − (dxz + dyz)/2 − dz² is 0.00, with z along the axis of Vzz. These counts move charge from anions to cations, so they compare only between sites with like neighbours, and to about 0.03 electron. A positive imbalance makes Vzz more positive, but uneven p orbitals, which aren't counted, often outweigh it.", "At Fe, a coarser mesh of k-points may change the gradient by up to a quarter, or by 0.04 × 10²¹ V/m² where it is small.", "The remaining notes are on the crystal's structure and ground state.", "The magnetic order is undecided, since the lowest states are too close to rank with confidence."]}, "run_times": {"this_property": ["r²SCAN single point with electric field gradients, 2 runs (16 atoms, spin-polarised): 37 s (324 k-points) and 62 s (784 k-points) on 16 vCPUs (AMD EPYC).", "r²SCAN single point (16 atoms, 338 k-points, spin-polarised): 45 s on 16 vCPUs (AMD EPYC).", "Together these used 38 vCPU-minutes."]}}